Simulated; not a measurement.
{"formula": "Ca2Au4Ga3Ge", "space_group": "P-4m2", "property": "optical response and colour of a metal", "method": {"name": "r²SCAN", "program": "dft", "known_error": "In our tests on 21 metals, its reflectance near 633 nm missed the measured one by 4 percentage points in the median, but by 19 to 28 in copper, TiN and AuAl₂, and in an earlier test by 38 in VN."}, "notes": ["The spectrum is that of independent particles, without local fields or spin–orbit coupling. The free electrons' damping isn't calculated, but taken as 0.1 eV. The transitions between bands are smeared by 0.1 eV, and their lifetimes, which would smooth peaks and dips, are left out.", "A reflectance is a flat surface's at normal incidence, and the colour is that of its mirror reflection in daylight. They and ε are means over polarisations. The film is free-standing and has that mean ε, and the sunlight is AM1.5G. The sphere is far smaller than the wavelength, and a value for a range is a mean over photon energy.", "r²SCAN puts the filled d bands of Au too high, so any transitions from them begin too low, in a true metal by some tenths of an eV.", "The lowest plasmon is taken as the first energy at which ε₁ rises through zero with an ε₂ under 2, or under 5 if that zero is sharp. The strongest peak of energy loss can lie far higher. Over 8 eV ε₁ often grazes zero, so the plasmon can be many eV wide, and another zero could have counted. Its energy hasn't been tested against measurement."], "structure": {"cell": {"a": 4.379, "c": 10.63}, "sites": [["Ca", "2g", 0, 0.5, 0.25], ["Au", "1a", 0, 0, 0], ["Au", "1b", 0.5, 0.5, 0], ["Au", "2g", 0, 0.5, 0.6357], ["Ga", "1c", 0.5, 0.5, 0.5], ["Ga", "2g", 0, 0.5, 0.8708], ["Ge", "1d", 0, 0, 0.5]], "relaxed_in": "r²SCAN", "starting_structure": "a calculated one from the Alexandria database"}, "values": {"unscreened_plasma_energy_of_free_electrons_eV": 5.18, "least_unscreened_plasma_energy_over_polarisations_eV": 2.74, "polarisation_of_plasmon_and_onset": "across c", "lowest_plasmon_eV": 11.92, "interband_onset_eV": null, "reflectance_percent": {"450 nm": 60, "550 nm": 67, "633 nm": 71, "650 nm": 72}, "permittivity_at_633_nm": {"ε1": -14, "ε2": 14}, "interband_ε2": {"0.5 eV": 74, "0.75 eV": 60, "1 eV": 42, "1.25 eV": 32, "1.5 eV": 24, "2 eV": 13, "3 eV": 6.1, "5 eV": 6.1}, "plasmonic_quality_−ε1/ε2_at_633_nm": 0.96, "colour_CIELAB": {"L*": 86, "a*": -1, "b*": 7, "C*": 7}, "sunlight_absorbed_by_an_opaque_piece_percent": 29, "daylight_through_a_10_nm_film_percent": 32, "width_of_hyperbolic_range_eV": 0.0, "absorption_of_a_small_sphere_in_water_um2_per_um3": {"400 to 700 nm": 26, "700 to 1350 nm": 3.6}, "mean_interband_ε2_from_800_to_2500_nm": 45}, "ground_state": {"method": "r²SCAN", "program": "dft", "energy_above_hull_meV_per_atom": 26, "magnetic_order": "none"}, "notes_on_the_results": {"notes": ["The free electrons' plasma energy is 5.18 eV (6.0 across c and 2.7 along c). The plasmon is given for light polarised across c, where the crystal conducts best. With the transitions between bands, the lowest plasmon lies at 11.92 eV, where that polarisation's ε₁ rises through zero and ε₂, with the free electrons' part, is 1.4.", "For light polarised across c, the ε₂ of the transitions between bands is already over 1 at 0.3 eV, the lowest energy that is looked at, so no onset is given. A clear window, in which it stays under 1 just above the plasmon, is looked for only where the plasmon lies under 5 eV.", "At 633 nm, depending on the polarisation, it reflects 72% across c and 69% along c, a contrast of 3 points.", "The absorption of a small sphere of it in water has no strong, clear peak between 0.5 and 5 eV, but rises to 69 μm² per μm³ by 5 eV. The sphere's plasmon needs ε₁ near −3.5 and a small ε₂.", "From 3.04 eV to 3.54 eV, ε₁ is negative for one polarisation and positive for another. But to count as hyperbolic it has to be larger in size than ε₂ in both, and no such range is 0.05 eV wide. Within that stretch it comes nearest at 3.16 eV, where ε is −3.9 + 5.8i across c and 0.82 + 7.5i along c."]}, "run_times": {"this_property": ["r²SCAN single point with independent-particle optics (10 atoms, 294 k-points, 147-point k-mesh for the optics, 147 bands, k·p interpolation between the k-points): 1.7 min on 4 vCPUs (AMD EPYC)."]}}